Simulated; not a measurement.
{"material": "MoP on ZnO(0001)", "family": "contacts to zinc oxide and gallium oxide", "design": {"semiconductor": "ZnO", "face": "(0001)", "contact": "MoP"}, "name": "MoP on ZnO(0001)", "semiconductor": "ZnO", "semiconductor_face": "(0001)", "contact": "MoP", "contact_structure": "relaxed from COD 1539074", "contact_space_group": "P-6m2", "spin": "none, so any magnetic order is left out", "terminating_element": null, "segregated_element": null, "method": "Periodic cells of alternating semiconductor and contact, each with two interfaces and its own orientation of the contact, which takes the strain. The learned potential PET-MAD chose each cell's endings and arrangement. Our DFT code then relaxed all but the semiconductor's middle in r²SCAN (PAW, 480 eV). A barrier joins r²SCAN's Fermi level to the bulk's HSE06 band edges through the electrostatic potential in that middle, with spin–orbit coupling in the valence edge. It is the named face's, and the interface energy is the mean of that face's and the opposite one's. The interface energy is against the bulk semiconductor and the strained contact, whose strain energy is the learned potential's, at the chemical potentials given, which are in the middle of any range that is left free, and against the pure element for any added atoms. That with no reservoir has each cell at the potentials that favour it least, of those that the two crystals allow. A relaxation has settled once its forces are under 0.12 eV/Å and the next step promises under 0.03 eV, or once they are under 0.35 eV/Å and two steps have gained under 0.03 eV.", "check_against_measurements": {"summary": "This method failed its comparison with measurements on such contacts. Against published electron barriers of 28 contacts on ZnO and β-Ga₂O₃, it was 0.57 eV off (root mean square), and 0.28 eV too low on average. The difference between two contacts was 0.75 eV off, which is worse than the 0.25 eV of predicting none, as it makes barriers vary with the metal far more than measured ones do. Compounds and interface energies are unchecked. That comparison came before the search was made to favour stoichiometric faces, and a rerun of most of its cases was still worse than predicting none. The calculated gaps of ZnO and β-Ga₂O₃ are only 2.50 and 4.19 eV, against a measured 3.35 (as quoted in Allen's thesis, University of Canterbury, 2008) and 4.88 (as quoted by Mock et al., Physical Review B 96, 245205, 2017), so hole barriers are probably too low. So these values are this method's, and aren't known to be a real contact's.", "properties": {}}, "notes": ["with one cell, the barrier is that of the arrangement found, and another search could give a different one", "on this polar face the barrier is rough, as the potential's slope in the semiconductor's middle is followed in a straight line to the face", "every interface is clean and at 0 K; the search lets the outer 3 to 4 Å of each crystal mix, which for a reactive metal can take up most or all of the contact, as that may be only 11 Å thick", "the search is short and can miss the lowest arrangement, and the barriers have no image lowering or band bending", "the k-mesh is shifted to leave out the zone's centre, so states at a band's very edge aren't sampled; a negative barrier means that the Fermi level lies in the band, and its size is rough", "VASP supplied the band edges' small steps from the k-mesh to the true extrema, and the spin–orbit shift", "in choosing the cells, any more or less O than a stoichiometric face has was priced at whichever end of the semiconductor's range of chemical potentials favours it least", "the search could add or remove outer atoms, so the element that meets the contact needn't be the one that usually ends this face"], "electron_barrier_eV": 0.97, "hole_barrier_eV": 1.53, "hse06_band_gap_eV": 2.5, "interface_energy_J_per_m2": 1.04, "interface_energy_with_no_reservoir_J_per_m2": 1.67, "values_are": "means over the cells", "cells_without_a_result": 0, "barrier_standard_error_eV": 0.27, "barrier_standard_error_is": "from the 0.27 eV by which such a contact's cells usually scatter", "chemical_potentials_against_the_elements_eV": {"Zn": -1.64, "O": -1.64, "Mo": -0.71, "P": -0.71}, "cells": [{"contact_face": "(0001)", "contact_strains_percent": [0.1, 0.1], "area_angstrom2": 27.3, "formula": "Mo12O23P15Zn23", "electron_barrier_eV": 0.97, "hole_barrier_eV": 1.53, "interface_energy_J_per_m2": 1.04, "rough_electron_barrier_at_the_opposite_face_eV": 0.53, "k_mesh": [6, 6, 1], "largest_force_eV_per_angstrom": 0.065, "relaxation_settled": true, "thickest_mixed_layer_angstrom": 0.0, "contact_atoms": 27, "contact_atoms_over_3.6_angstrom_from_the_semiconductors": 18, "structure_from_the_learned_potential": {"lattice_angstrom": [[0.0, 5.61, 0.0], [-4.858, -2.805, 0.0], [-1.621, -2.652, 35.383]], "species": ["P", "P", "P", "Mo", "Mo", "Mo", "P", "P", "P", "O", "O", "Zn", "Zn", "O", "O", "O", "Zn", "Zn", "Zn", "O", "O", "O", "Zn", "Zn", "Zn", "O", "O", "O", "Zn", "Zn", "Zn", "O", "O", "O", "Zn", "Zn", "Zn", "O", "O", "O", "Zn", "Zn", "Zn", "O", "O", "O", "Zn", "Zn", "Zn", "O", "O", "O", "Zn", "Zn", "Zn", "P", "P", "P", "Mo", "Mo", "Mo", "P", "P", "P", "Mo", "Mo", "Mo", "P", "P", "P", "Mo", "Mo", "Mo"], "cartesian_positions_angstrom": [[-1.621, 2.659, -15.333], [-4.851, 2.661, -15.305], [-3.251, -0.144, -15.305], [-1.622, 0.801, -13.718], [-0.034, 3.589, -13.705], [-3.21, 3.589, -13.705], [-3.25, -0.127, -12.254], [-4.853, 2.678, -12.253], [-1.621, 2.573, -12.031], [-3.355, 0.005, -10.673], [-4.744, 2.81, -10.672], [-3.01, 1.947, -10.028], [-0.228, 1.945, -10.024], [-3.205, 1.878, -8.159], [-0.031, 1.877, -8.156], [-1.618, 4.655, -8.07], [-0.04, 5.573, -7.54], [-3.195, -0.036, -7.541], [-1.619, 2.866, -7.439], [-3.249, 0.006, -5.55], [0.012, 0.006, -5.55], [-1.619, 2.794, -5.486], [0.012, 1.861, -4.906], [-1.619, 4.689, -4.922], [-3.25, 1.861, -4.906], [0.0, 1.87, -2.929], [-1.619, 4.675, -2.929], [-3.239, 1.87, -2.929], [-3.239, 0.0, -2.296], [0.0, 0.0, -2.296], [-1.619, 2.805, -2.296], [-3.239, 0.0, -0.316], [0.0, 0.0, -0.316], [-1.619, 2.805, -0.316], [0.0, 1.87, 0.316], [-1.619, 4.675, 0.316], [-3.239, 1.87, 0.316], [0.0, 1.87, 2.296], [-1.619, 4.675, 2.296], [-3.239, 1.87, 2.296], [-3.239, 0.0, 2.929], [0.0, 0.0, 2.929], [-1.619, 2.805, 2.929], [-3.241, 0.0, 4.917], [-0.002, 0.0, 4.917], [-1.621, 2.805, 4.917], [-0.002, 1.869, 5.521], [-1.622, 4.674, 5.521], [-3.241, 1.869, 5.521], [-3.241, 1.871, 7.508], [-1.622, -0.934, 7.508], [-0.002, 1.871, 7.508], [-0.003, 0.001, 8.165], [-3.242, 0.001, 8.165], [-1.623, 2.806, 8.165], [-0.002, 0.004, 10.541], [-1.622, 2.809, 10.541], [-3.241, 0.004, 10.541], [-1.623, 0.941, 12.104], [-0.003, 3.746, 12.104], [-3.242, -1.864, 12.104], [-3.242, 0.008, 13.694], [-0.004, 0.008, 13.694], [-1.623, 2.813, 13.694], [-1.624, 0.944, 15.296], [-3.243, -1.861, 15.296], [-0.004, 3.748, 15.296], [-0.003, 0.009, 16.884], [-1.624, 2.814, 16.884], [-3.242, 0.008, 16.886], [-1.622, 0.945, 18.482], [-3.243, -1.866, 18.485], [-0.005, 3.75, 18.482]]}, "structure_relaxed_in_r2scan": {"lattice_angstrom": [[0.0, 5.61, 0.0], [-4.858, -2.805, 0.0], [-1.622, -2.643, 35.355]], "species": ["P", "P", "P", "Mo", "Mo", "Mo", "P", "P", "P", "O", "O", "Zn", "Zn", "O", "O", "O", "Zn", "Zn", "Zn", "O", "O", "O", "Zn", "Zn", "Zn", "O", "O", "O", "Zn", "Zn", "Zn", "O", "O", "O", "Zn", "Zn", "Zn", "O", "O", "O", "Zn", "Zn", "Zn", "O", "O", "O", "Zn", "Zn", "Zn", "O", "O", "O", "Zn", "Zn", "Zn", "P", "P", "P", "Mo", "Mo", "Mo", "P", "P", "P", "Mo", "Mo", "Mo", "P", "P", "P", "Mo", "Mo", "Mo"], "cartesian_positions_angstrom": [[-1.62, 2.646, -15.33], [-4.85, 2.652, -15.295], [-3.25, -0.153, -15.295], [-1.621, 0.806, -13.717], [-0.041, 3.574, -13.704], [-3.202, 3.574, -13.704], [-3.241, -0.13, -12.267], [-4.859, 2.675, -12.267], [-1.621, 2.584, -12.051], [-3.364, 0.017, -10.69], [-4.736, 2.822, -10.689], [-3.022, 1.942, -10.035], [-0.218, 1.941, -10.034], [-3.207, 1.878, -8.165], [-0.031, 1.878, -8.164], [-1.619, 4.656, -8.087], [-0.044, 5.573, -7.54], [-3.194, -0.036, -7.54], [-1.619, 2.868, -7.438], [-3.249, 0.005, -5.555], [0.011, 0.005, -5.555], [-1.619, 2.796, -5.487], [0.012, 1.862, -4.898], [-1.619, 4.69, -4.912], [-3.25, 1.862, -4.898], [0.0, 1.87, -2.929], [-1.619, 4.675, -2.929], [-3.239, 1.87, -2.929], [-3.239, 0.0, -2.296], [0.0, 0.0, -2.296], [-1.619, 2.805, -2.296], [-3.239, 0.0, -0.316], [0.0, 0.0, -0.316], [-1.619, 2.805, -0.316], [0.0, 1.87, 0.316], [-1.619, 4.675, 0.316], [-3.239, 1.87, 0.316], [0.0, 1.87, 2.296], [-1.619, 4.675, 2.296], [-3.239, 1.87, 2.296], [-3.239, 0.0, 2.929], [0.0, 0.0, 2.929], [-1.619, 2.805, 2.929], [-3.24, 0.001, 4.902], [-0.002, 0.001, 4.902], [-1.621, 2.806, 4.902], [-0.002, 1.871, 5.53], [-1.621, 4.676, 5.53], [-3.24, 1.871, 5.53], [-3.242, 1.873, 7.504], [-1.622, -0.932, 7.504], [-0.003, 1.873, 7.504], [-0.003, 0.003, 8.175], [-3.242, 0.003, 8.175], [-1.622, 2.808, 8.175], [-0.003, 0.006, 10.545], [-1.623, 2.811, 10.545], [-3.242, 0.006, 10.545], [-1.622, 0.94, 12.126], [-0.003, 3.745, 12.126], [-3.241, -1.864, 12.126], [-3.24, 0.005, 13.722], [-0.002, 0.005, 13.72], [-1.621, 2.81, 13.72], [-1.622, 0.942, 15.301], [-3.242, -1.864, 15.301], [-0.003, 3.746, 15.301], [-0.006, 0.008, 16.884], [-1.623, 2.812, 16.883], [-3.244, 0.006, 16.885], [-1.622, 0.944, 18.476], [-3.243, -1.869, 18.476], [-0.006, 3.749, 18.477]]}}], "notes_on_the_results": {"notes": ["the search could add or remove atoms at the chemical potentials given, as if from a reservoir, and the interface energy includes what that gained; had the two crystals been their only source, with pure elements left over, the same cells would give 1.67 J/m², or less if those elements reacted in turn"]}, "run_times": ["structure search with the learned potential PET-MAD, 3 runs (73 to 189 atoms): 410 to 761 s each on 16 vCPUs (AMD EPYC, Intel Xeon).", "r²SCAN relaxation in our DFT code (73 atoms): 102 s on 16 vCPUs (Intel Xeon).", "r²SCAN single point in our DFT code (73 atoms): 230 s on 16 vCPUs (Intel Xeon)."]}